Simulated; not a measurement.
{"formula": "TbPO4", "space_group": "I4_1/amd", "property": "the electronic and static permittivities, Born charges and optical vibrations at Γ", "method": {"name": "the dielectric response, starting from the crystal as relaxed in PBEsol", "program": "our DFT code", "run_in": "PBEsol", "as_run": ["Our DFT code calculated the response to a field and the vibrations at Γ by perturbation theory in PBEsol, for the relaxed crystal."], "by_quantity": ["birefringence: PBEsol, of the electrons alone, at long wavelengths; in size", "refractive index: PBEsol, of the electrons alone, at long wavelengths"], "in_general": "Perturbation theory gives the electronic permittivity and, except in most magnets, the Born charges. Where it can't take the ground state's functional, another stands in. Harmonic vibrations give the ions' part. Against measurements, r²SCAN's electronic permittivity was typically 5% off (HSE06's 2%), at worst 31% high or 66% low, and the top frequency 3%. Across 120 crystals, r²SCAN's static permittivity was typically 4% off below 20, and 21% above. Our DFT code gives the electrons' response and force constants. A repeat uses VASP. Our own scripts take slopes where runs give only forces or Berry phases, impose symmetry and sum rules, find the modes, and apply Gonze and Lee's formulas.", "caveats": ["Our PAW files hold the 4f electrons of Tb in the core, as those of a trivalent ion, so its 4f moments and levels are left out unless a method treats that shell by name."]}, "notes": ["Our DFT code calculated the response to a field and the vibrations at Γ by perturbation theory in PBEsol, for the relaxed crystal."], "structure": {"origin_choice": 2, "cell": {"a": 6.917, "c": 6.023}, "sites": [["Tb", "4a", 0, 0.75, 0.125], ["P", "4b", 0, 0.25, 0.375], ["O", "16h", 0, 0.0749, 0.2147]], "relaxed_in": "PBEsol", "starting_structure": "a measured one from the Crystallography Open Database"}, "values": {"electronic_permittivity": 3.36, "static_permittivity": 8.9, "refractive_index": 1.834, "birefringence": 0.111, "lowest_optical_vibration_at_Γ_in_cm⁻¹": 110, "highest_vibration_at_Γ_without_the_longitudinal_shift_in_cm⁻¹": 1035, "highest_vibration_at_Γ_with_the_longitudinal_shift_in_cm⁻¹": 1158}, "notes_on_the_results": {"notes": ["Electronic permittivity ε∞, with the ions held: 3.23 in the plane of a and b and 3.64 along c, with a mean of 3.36. Well below the gap and above the vibrations, the mean gives a refractive index of 1.834, and the birefringence is 0.111, with the higher index for a field along c.", "Born charges in e, as means over directions: Tb +3.99, P +3.75 (principal values +3.38, +3.38 and +4.49), O −1.93 (principal values −2.98, −1.82 and −1.01).", "Static permittivity, with the ions free and the cell held: 8.50 in the plane of a and b and 9.62 along c, with a mean of 8.87. Of the 5.51 that the ions add to the mean, 2.58 comes from the vibration at 196 cm⁻¹ (kinetic energy 50% O, 34% Tb and 15% P), 1.58 from that at 271 cm⁻¹ (54% O and 36% Tb) and 0.55 from that at 967 cm⁻¹ (59% O and 41% P). The polar vibrations' mean frequency, weighted by what each adds and taken over inverse squares, is 244 cm⁻¹.", "Optical vibrations at Γ, without the longitudinal shift, run from 110 to 1035 cm⁻¹, and number 33. The lowest one's kinetic energy is 100% O, and the highest one's 60% O and 40% P. With the field that a long polar wave brings, the highest frequency in any direction is 1158 cm⁻¹, and that vibration's kinetic energy is 53% O and 47% P."]}, "run_times": {"this_calculation": ["Our DFT code, PBEsol DFPT Γ-point phonons, permittivity and Born charges with their ground state (12 atoms, 4×4×4 k-mesh): 2.6 min on 4 vCPUs (AMD EPYC)."]}}